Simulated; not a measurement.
{"material": "amorphous Sb₁₀Se₉₀", "family": "selector and phase-change alloys", "design": {"base": "Se", "second": "Sb", "second_percent": 10, "third": null, "third_percent": 0, "fourth": null, "fourth_percent": 0}, "nominal_atomic_percent": {"Sb": 10.0, "Se": 90.0}, "method": "One cell of this glass, which learned potentials quenched from the melt and DFT then relaxed. One cell's values scatter about the glass's. The melts were cooled under a load, which was chosen to bring six trial glasses near their measured densities. So fast a quench leaves more disorder than a real glass has, and the composition may really crystallise or unmix. VASP then calculated the cells in r²SCAN+rVV10 at one k-point, without spin. A cell counts as relaxed if no force is over 0.15 eV/Å. A learned potential proposes how the ions follow a strain or a field, and directions in which it slides are pinned. That can leave one cell's modulus a fifth too high. The moduli are Voigt's averages, an upper bound. Neighbours are counted within 0.4 Å of the sum of their covalent radii but not across four-membered rings, and their means are over the atoms. The mean bond length averages each kind of bond's median. The formation energy is from the elements' crystals and molecules, whose runs had their own cutoff and k-meshes, with no correction. The electrons' responses are plain r²SCAN's. The spectrum is of independent electrons on a finer mesh, with the empty bands raised by HSE06's shift. Tauc's line is fitted where α is 100,000 to 400,000 per cm. The index is at 1550 nm, from that spectrum alone. The index leaves out the defects' absorption, below the Tauc gap or under 0.25 eV in r²SCAN. A nearly gapless cell's index can be a fifth from the others'.", "check_against_measurements": {"summary": "Against measurements on chalcogenide films and glasses, this method's mean error, and its root-mean-square error in a change, were: density 3% low and 4% (32 cases, and 1 with no value); Young's modulus 14% low and 20% (32 cases); index 7% high and 11% (18 cases); dielectric constant κ 4% high and 24% (8 cases, and 2 with no value); Tauc gap 22% low and 29% (27 cases). Over amorphous materials of all sorts, they were 1% high and 2% for 50 bond lengths, and 1% high and 13% for 53 coordination numbers. Between like materials the Tauc gap did no better than predicting no change. There were too few cases to judge dielectric constant κ. No formation energy or thermal conductivity was compared.", "properties": {"density": {"bar": "met", "least_change_taken_as_resolved": "10%"}, "Young's modulus": {"bar": "missed, with an error in a change of 20%, against a bar of 13% and 44% for predicting no change", "least_change_taken_as_resolved": "22%"}, "refractive index": {"bar": "missed, with an error in a change of 11%, against a bar of 3.5% and 22% for predicting no change", "least_change_taken_as_resolved": "13%"}, "mean bond length": {"bar": "missed, with an error in a change of 2.7% among films, against a bar of 2% and 22% for predicting no change", "least_change_taken_as_resolved": "4%"}, "mean coordination number": {"bar": "missed, with an error in a change of 13% (15% among films), against a bar of 10% and 69% for predicting no change", "least_change_taken_as_resolved": "17%"}}, "failed": {"Tauc gap, between like materials": "an error in a change of 29%, against a bar of 9% and 24% for predicting no change"}}, "atoms_in_the_cell": {"Sb": 10, "Se": 90}, "density_g_per_cm3": 4.47, "youngs_modulus_gpa": 12.33, "mean_bond_length_angstrom": 2.453, "formation_energy_ev_per_atom": 0.05, "bulk_modulus_gpa": 10.332, "shear_modulus_gpa": 4.738, "failures": [], "structure_from_the_learned_potential": {"cubic_cell_side_angstrom": 14.435, "positions_angstrom": {"Sb": [[6.589, 1.487, 13.432], [7.936, 4.808, 13.659], [9.259, 8.457, 13.732], [12.175, 12.319, 3.151], [4.114, 14.194, 8.623], [9.288, 9.355, 9.598], [9.014, 8.347, 2.795], [6.344, 8.994, 11.306], [13.238, 8.756, 3.923], [2.188, 2.516, 6.01]], "Se": [[11.401, 9.615, 12.206], [8.332, 7.139, 11.705], [10.721, 2.175, 7.111], [9.731, 6.273, 4.207], [6.424, 13.811, 7.441], [9.149, 11.002, 7.558], [7.068, 6.267, 7.174], [3.113, 8.537, 9.442], [1.106, 11.695, 11.725], [9.46, 1.94, 9.152], [14.302, 12.837, 4.58], [2.37, 6.13, 0.006], [4.937, 4.631, 9.747], [5.035, 12.206, 13.853], [7.032, 4.749, 5.323], [10.436, 13.63, 0.171], [13.938, 8.105, 9.864], [11.209, 10.262, 4.467], [1.228, 4.774, 12.868], [6.105, 10.194, 0.165], [3.423, 2.231, 2.205], [14.042, 3.156, 5.84], [11.302, 14.073, 4.933], [0.396, 6.583, 6.558], [6.737, 1.648, 6.8], [0.345, 14.141, 1.277], [8.322, 1.583, 3.996], [11.371, 2.58, 13.658], [5.318, 5.206, 13.488], [4.492, 5.237, 2.62], [1.773, 12.276, 1.196], [9.993, 2.238, 2.527], [11.562, 4.834, 10.911], [4.724, 2.378, 7.793], [2.518, 7.901, 3.819], [7.167, 4.871, 9.07], [4.035, 12.933, 1.412], [11.066, 6.676, 14.264], [7.756, 13.93, 3.046], [5.442, 13.926, 10.949], [6.847, 8.732, 8.77], [2.236, 14.261, 6.235], [14.123, 10.607, 9.248], [9.578, 14.25, 12.564], [8.422, 12.408, 4.729], [1.779, 2.246, 8.862], [9.831, 11.366, 0.479], [4.355, 7.635, 2.424], [4.758, 1.468, 3.99], [3.531, 8.987, 5.721], [7.077, 3.034, 1.016], [13.502, 12.263, 12.876], [7.735, 11.098, 1.599], [0.612, 5.017, 4.782], [4.7, 6.272, 11.493], [12.869, 9.641, 1.444], [14.184, 14.429, 13.453], [1.472, 11.227, 4.067], [7.426, 7.179, 1.105], [3.792, 13.823, 4.466], [6.498, 10.958, 4.72], [4.695, 4.904, 4.88], [12.395, 7.531, 12.386], [11.249, 11.995, 7.732], [3.645, 0.075, 12.338], [0.6, 6.901, 1.269], [1.503, 4.487, 9.531], [12.928, 3.753, 0.677], [14.405, 13.142, 8.455], [10.61, 4.48, 7.268], [12.091, 6.425, 3.92], [7.855, 2.956, 11.742], [4.539, 11.48, 8.162], [1.519, 7.947, 11.028], [7.518, 8.862, 4.901], [8.158, 10.906, 11.34], [12.374, 2.645, 11.617], [0.561, 3.065, 14.34], [1.614, 10.171, 6.255], [3.952, 10.69, 10.261], [4.173, 2.332, 12.925], [0.47, 9.146, 0.44], [12.39, 4.988, 8.766], [10.95, 13.356, 10.783], [12.801, 10.246, 7.32], [9.208, 14.099, 9.344], [1.382, 2.361, 3.365], [1.248, 13.601, 10.355], [11.951, 1.543, 3.75], [2.28, 5.887, 7.809]]}}, "structure_relaxed_by_dft": {"cubic_cell_side_angstrom": 14.569, "positions_angstrom": {"Sb": [[6.629, 1.519, 13.465], [8.026, 4.793, 13.81], [9.415, 8.551, 13.933], [12.225, 12.598, 3.38], [3.87, 0.038, 8.66], [9.305, 9.54, 9.659], [9.061, 8.669, 3.072], [6.438, 9.09, 11.435], [13.32, 8.906, 3.685], [2.417, 2.461, 5.746]], "Se": [[11.639, 9.858, 12.181], [8.389, 7.266, 11.916], [10.597, 2.61, 7.008], [10.134, 6.824, 4.597], [6.122, 13.52, 7.78], [9.296, 11.191, 7.625], [7.262, 6.311, 7.202], [3.134, 8.439, 9.525], [0.699, 11.666, 12.039], [9.481, 2.154, 9.094], [14.358, 12.931, 4.834], [2.226, 6.096, 14.519], [5.244, 4.603, 9.945], [5.005, 12.291, 13.901], [7.242, 4.721, 5.448], [10.163, 13.929, 0.051], [14.041, 8.078, 9.671], [11.37, 10.375, 4.548], [0.889, 4.918, 12.984], [6.129, 10.372, 0.176], [3.617, 2.138, 2.131], [14.416, 3.051, 5.912], [11.487, 14.346, 5.217], [0.792, 6.385, 6.881], [6.77, 1.054, 6.831], [0.275, 14.366, 1.212], [8.466, 1.658, 4.127], [11.193, 2.756, 13.928], [5.397, 5.27, 13.675], [4.781, 5.326, 2.633], [1.664, 12.478, 1.275], [10.167, 2.292, 2.696], [12.102, 4.931, 11.1], [5.054, 2.333, 7.778], [2.654, 7.986, 3.812], [7.434, 5.042, 9.175], [3.961, 13.063, 1.315], [11.343, 6.759, 14.122], [7.971, 14.141, 3.106], [5.115, 14.196, 11.001], [6.851, 8.988, 8.878], [2.352, 14.377, 6.146], [14.152, 10.531, 9.321], [9.415, 14.185, 12.479], [8.434, 12.624, 4.884], [1.549, 1.884, 8.894], [9.865, 11.614, 0.585], [4.52, 7.702, 2.473], [4.867, 1.269, 3.917], [3.576, 9.135, 5.755], [7.229, 2.945, 0.976], [13.222, 12.385, 13.12], [7.742, 11.331, 1.619], [0.699, 5.043, 4.942], [4.822, 6.252, 11.603], [13.165, 10.021, 1.301], [14.01, 14.558, 13.573], [1.31, 11.265, 4.198], [7.883, 7.228, 1.173], [3.841, 13.749, 4.386], [6.452, 11.239, 4.835], [4.932, 4.813, 4.88], [12.756, 7.909, 12.589], [11.463, 12.089, 7.711], [3.47, 0.274, 12.523], [0.669, 7.113, 1.338], [1.936, 4.036, 9.724], [13.016, 3.605, 0.858], [0.155, 13.094, 8.562], [11.241, 4.776, 7.52], [11.841, 6.807, 2.989], [7.963, 3.018, 11.855], [3.834, 11.735, 8.251], [1.417, 7.785, 10.962], [7.303, 9.066, 4.999], [8.24, 10.99, 11.562], [12.139, 2.621, 11.883], [0.377, 3.036, 14.334], [1.462, 9.945, 6.243], [3.596, 10.691, 10.281], [4.197, 2.488, 13.07], [0.719, 9.385, 0.557], [13.069, 4.587, 9.025], [11.09, 13.648, 10.784], [12.933, 10.275, 7.271], [9.471, 14.401, 9.223], [1.53, 2.277, 3.247], [1.065, 13.543, 10.65], [12.165, 1.584, 3.893], [2.671, 5.476, 7.96]]}}, "run_times": ["melt and quench on a learned NEP in LAMMPS, and an anneal on PET-MAD-S 1.6, 6 runs (100 atoms): 789 to 1,122 s each on 4 vCPUs (AMD EPYC).", "r²SCAN+rVV10 relaxation in VASP, 6 runs (100 atoms): 869 to 1,923 s each on 16 vCPUs (AMD EPYC, Intel Xeon).", "r²SCAN response to a field in VASP, 4 runs (100 atoms): 2,052 to 3,532 s each on 16 vCPUs (AMD EPYC).", "r²SCAN+rVV10 force constants in VASP, 4 runs (100 atoms): 689 to 1,038 s each on 16 vCPUs (AMD EPYC).", "r²SCAN+rVV10 elastic constants in VASP, 6 runs (100 atoms): 651 to 1,787 s each on 16 vCPUs (AMD EPYC, Intel Xeon).", "HSE06 levels in VASP, 4 runs (100 atoms): 193 to 284 s each on 16 vCPUs (AMD EPYC).", "r²SCAN optical spectrum in VASP, 4 runs (100 atoms): 451 to 544 s each on 16 vCPUs (AMD EPYC, Intel Xeon)."]}